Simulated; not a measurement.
{"formula": "ZnPtTeO6", "space_group": "P-31c", "property": "phonon spectrum", "method": {"name": "harmonic phonons by finite displacements in r²SCAN", "program": "The DFT code for the forces and phonopy 4.13 for the interpolation, with our own scripts for the force constants and sums", "known_error": "In our tests of r²SCAN on insulators without moments, the highest optical frequency at Γ, without any longitudinal shift, was typically 1.3% from the measured one (91 crystals) and the entropy at 298 K 1.2% (62), with nine in ten within about 6 and 4%, but one soft polar mode was 30% too low."}, "notes": ["The force constants are from frozen waves at 4 distinct wavevectors, on a superlattice that is at least 10 Å across.", "The LO–TO splitting is from Born charges and ε∞ found by perturbation theory with r²SCAN.", "The sums over the modes are given whether or not the crystal survives to each temperature, and leave out anharmonicity and thermal expansion.", "An instability between the calculated wavevectors could be missed, as could a weak one to a uniform strain.", "The Debye temperature is that of a Debye spectrum with the same mean frequency, and can lie far from the usual one, which rests on the sound waves.", "The dispersion's lines are in the reciprocal axes of the conventional cell, and run from Γ up to the wave that doubles the primitive cell. A point with * is interpolated, which is least sure for the lowest branches, and can make a real mode imaginary. At ζ = 0 the longitudinal modes have their shift for that direction.", "The values leave out spin–orbit coupling.", "The remaining notes are on the crystal's structure and ground state.", "The gap of an oxide of Zn, Cd, In or tetravalent Sn in r²SCAN is often half the real one."], "values": {"has_imaginary_modes": false, "highest_frequency_cm-1": 692, "optical_frequencies_at_gamma_cm-1": [67, 67, 117, 125, 131, 131, 149, 149, 170, 183, 183, 237, 237, 263, 280, 280, 297, 297, 308, 311, 311, 345, 345, 368, 381, 381, 402, 532, 532, 540, 540, 548, 562, 562, 567, 592, 593, 593, 598, 603, 603, 603, 607, 607, 638, 638, 653, 663, 663, 666, 691], "frequencies_at_zone_boundary_cm-1": {"A": [44, 44, 44, 44, 79, 79, 142, 142, 142, 142, 172, 172, 192, 192, 259, 259, 259, 259, 281, 281, 299, 299, 299, 299, 368, 368, 368, 368, 389, 389, 534, 534, 534, 534, 556, 556, 579, 579, 579, 579, 599, 599, 602, 602, 602, 602, 654, 654, 654, 654, 657, 657, 685, 685], "M": [87, 90, 96, 103, 113, 122, 125, 132, 136, 138, 144, 162, 183, 192, 215, 229, 243, 251, 261, 276, 289, 293, 305, 324, 325, 352, 365, 367, 395, 410, 527, 537, 543, 550, 550, 552, 562, 589, 600, 600, 600, 613, 614, 615, 618, 625, 627, 631, 640, 648, 654, 664, 680, 686], "L": [93, 93, 100, 100, 118, 118, 129, 129, 132, 132, 152, 152, 186, 186, 218, 218, 247, 247, 277, 277, 285, 285, 311, 311, 352, 352, 358, 358, 403, 403, 534, 534, 536, 536, 559, 559, 584, 584, 589, 589, 598, 598, 613, 613, 631, 631, 637, 637, 646, 646, 651, 651, 683, 683]}, "dispersion_cm-1": {"(ζ, 0, 0)": {"ζ = 0": [0, 0, 0, 67, 67, 117, 125, 131, 131, 149, 168, 170, 183, 183, 237, 237, 263, 280, 280, 297, 303, 308, 311, 311, 345, 356, 368, 381, 381, 402, 532, 540, 540, 548, 562, 562, 567, 590, 592, 593, 598, 601, 603, 603, 607, 607, 638, 638, 640, 653, 663, 666, 688, 691], "ζ = 1/4*": [44, 64, 86, 96, 112, 117, 124, 133, 136, 141, 154, 166, 166, 169, 240, 240, 251, 264, 273, 277, 288, 304, 312, 320, 343, 349, 362, 374, 397, 402, 535, 537, 541, 551, 553, 565, 573, 578, 581, 594, 596, 600, 604, 612, 622, 622, 633, 644, 645, 653, 656, 656, 684, 690], "ζ = 1/2": [87, 90, 96, 103, 113, 122, 125, 132, 136, 138, 144, 162, 183, 192, 215, 229, 243, 251, 261, 276, 289, 293, 305, 324, 325, 352, 365, 367, 395, 410, 527, 537, 543, 550, 550, 552, 562, 589, 600, 600, 600, 613, 614, 615, 618, 625, 627, 631, 640, 648, 654, 664, 680, 686]}, "(ζ, ζ, 0)": {"ζ = 0": [0, 0, 0, 67, 67, 117, 125, 131, 131, 149, 168, 170, 183, 183, 237, 237, 263, 280, 280, 297, 303, 308, 311, 311, 345, 356, 368, 381, 381, 402, 532, 540, 540, 548, 562, 562, 567, 590, 592, 593, 598, 601, 603, 603, 607, 607, 638, 638, 640, 653, 663, 666, 688, 691], "ζ = 1/3*": [107, 107, 116, 118, 118, 123, 125, 125, 126, 135, 152, 152, 184, 184, 206, 206, 236, 243, 271, 293, 293, 295, 311, 311, 350, 350, 355, 355, 394, 409, 531, 537, 537, 541, 553, 553, 575, 575, 588, 596, 602, 602, 614, 620, 620, 629, 629, 635, 647, 647, 658, 658, 683, 684], "ζ = 1/2": [87, 90, 96, 103, 113, 122, 125, 132, 136, 138, 144, 162, 183, 192, 215, 229, 243, 251, 261, 276, 289, 293, 305, 324, 325, 352, 365, 367, 395, 410, 527, 537, 543, 550, 550, 552, 562, 589, 600, 600, 600, 613, 614, 615, 618, 625, 627, 631, 640, 648, 654, 664, 680, 686]}, "(0, 0, ζ)": {"ζ = 0": [0, 0, 0, 67, 67, 117, 131, 131, 149, 149, 170, 178, 183, 194, 237, 237, 263, 280, 280, 297, 297, 308, 311, 311, 345, 345, 368, 381, 381, 402, 532, 532, 540, 540, 548, 562, 562, 567, 592, 593, 593, 603, 603, 603, 607, 607, 638, 638, 653, 663, 663, 666, 675, 691], "ζ = 1/4*": [23, 23, 42, 60, 60, 106, 135, 135, 147, 147, 170, 176, 187, 194, 243, 243, 268, 275, 275, 297, 297, 299, 304, 304, 354, 354, 375, 378, 378, 398, 532, 532, 538, 538, 550, 563, 566, 566, 592, 592, 594, 599, 599, 602, 606, 606, 644, 644, 654, 661, 661, 662, 679, 689], "ζ = 1/2": [44, 44, 44, 44, 79, 79, 142, 142, 142, 142, 172, 172, 192, 192, 259, 259, 259, 259, 281, 281, 299, 299, 299, 299, 368, 368, 368, 368, 389, 389, 534, 534, 534, 534, 556, 556, 579, 579, 579, 579, 599, 599, 602, 602, 602, 602, 654, 654, 654, 654, 657, 657, 685, 685]}}, "density_of_states": {"bin_width_cm-1": 40, "percent_of_modes": [0, 2, 7, 13, 4, 3, 7, 7, 5, 5, 2, 0, 0, 10, 10, 12, 9, 3]}, "mean_frequency_cm-1": 393, "mean_frequency_by_element_cm-1": {"Zn": 142, "Pt": 207, "Te": 253, "O": 490}, "debye_temperature_of_the_mean_frequency_K": 755, "widest_gap_cm-1": 113, "branch_groups": [{"branches": 14, "range_cm-1": [0, 194], "kinetic_energy_percent": {"Zn": 41, "Pt": 28, "Te": 19, "O": 12}}, {"branches": 16, "range_cm-1": [205, 414], "kinetic_energy_percent": {"O": 73, "Te": 17}}, {"branches": 24, "range_cm-1": [527, 692], "kinetic_energy_percent": {"O": 94}}], "zero_point_energy_meV_per_atom": 73.1, "vibrational_free_energy_meV_per_atom": {"50 K": 73, "100 K": 72, "200 K": 63, "298 K": 49, "600 K": -32, "1000 K": -192}, "vibrational_entropy_J_per_K_mol_atoms": {"50 K": 1.1, "100 K": 4.3, "200 K": 11.4, "298 K": 17.8, "600 K": 32.3, "1000 K": 44.3}, "isochoric_heat_capacity_J_per_K_mol_atoms": {"50 K": 2.7, "100 K": 6.9, "200 K": 13.8, "298 K": 18.1, "600 K": 22.8, "1000 K": 24.1}, "isochoric_specific_heat_at_298_K_J_per_g_K": 0.337, "mean_on_site_force_constant_N_per_m": {"Zn": 85, "Pt": 755, "Te": 676, "O": 251}, "rms_displacement_along_one_axis_at_298_K_Å": {"Zn": 0.085, "Pt": 0.054, "Te": 0.056, "O": 0.074}, "rms_displacement_along_one_axis_at_0_K_Å": {"Zn": 0.044, "Pt": 0.025, "Te": 0.028, "O": 0.052}, "rms_displacement_by_axis_at_298_K_Å": {"Zn": {"c": 0.087, "perpendicular to c": 0.083}, "Pt": {"c": 0.062, "perpendicular to c": 0.05}, "Te": {"c": 0.064, "perpendicular to c": 0.052}, "O": {"c": 0.078, "perpendicular to c": 0.072}}}, "structure": {"cell": {"a": 5.136, "c": 8.893}, "sites": [["Zn", "2b", 0, 0, 0], ["Pt", "2c", "1/3", "2/3", 0.25], ["Te", "2d", "2/3", "1/3", 0.25], ["O", "12i", 0.0091, 0.3541, 0.6317]], "relaxed_in": "r²SCAN", "starting_structure": "a calculated one from the Alexandria database"}, "ground_state": {"method": "r²SCAN", "program": "dft", "energy_above_hull_meV_per_atom": 9, "magnetic_order": "none"}, "notes_on_the_results": {"notes": ["The optical frequencies at Γ are without the shift of the longitudinal modes, which takes none above the highest.", "The zone's boundary is listed only where a wave doubles the cell. The softest mode there has 43% of its kinetic energy on Pt, 27% on Te and 20% on O, and moves the atoms mostly perpendicular to c.", "The remaining notes are on the crystal's structure and ground state.", "The crystal lies 9 meV per atom above another structure of this formula, one built by analogy with a form of NiPtTeO₆, in space group P4_2nm."]}, "run_times": {"this_property": ["r²SCAN single point (18 atoms, 144 k-points): 15 s on 4 vCPUs (AMD EPYC).", "r²SCAN single point, 47 runs: from 8 s (18 atoms, 144 k-points) to 36 s (36 atoms, 72 k-points) on 16 vCPUs (AMD EPYC), summing to 19 min.", "r²SCAN DFPT permittivity and Born charges with their ground state (18 atoms, 75 k-points, further k-points of its own for the field's response): 16 s on 16 vCPUs (AMD EPYC).", "phonopy, phonon spectrum and thermal properties from given force constants (18 atoms): 5 s on 4 vCPUs (AMD EPYC).", "phonopy, phonon density of states from given force constants (18 atoms): 3 s on 4 vCPUs (AMD EPYC).", "phonopy, phonon dispersion from given force constants (18 atoms): 2 s on 4 vCPUs (AMD EPYC).", "Together these used 5.1 vCPU-hours."]}}